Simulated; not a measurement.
{"formula": "PbTiO3", "space_group": "P4mm", "property": "the band gap in LAK, TASK, mTASK or HLE17, semilocal stand-ins for a hybrid", "method": {"name": "a meta-GGA made for gaps, starting from the crystal as relaxed in r²SCAN", "program": "VASP 6.6.1", "settings": {"functional": "mTASK"}, "run_in": "mTASK", "in_general": "Each meta-GGA is self-consistent on the ground state's structure and magnetic order, without spin–orbit coupling. In our tests against measured gaps, mean errors for s–p semiconductors and wide-gap insulators were: TASK +0.1 and −0.5 eV, mTASK +0.4 and +0.5, LAK −0.2 and −2.4, HLE17 −0.3 and −1.7, and r²SCAN −0.6 and −2.5. All were low for oxides with empty d shells, and TASK averaged −0.7 in oxides and fluorides. VASP gives the levels, and our own scripts find the band edges. Any check in GPAW calls Libxc through a wrapper of our own for LAK and HLE17, and makes some of its PAW files afresh.", "caveats": ["With Tl, Pb or Bi, mTASK's gaps lay 1.0 eV over the measured ones on average in our six tests, partly for want of spin–orbit coupling."]}, "notes": ["With Tl, Pb or Bi, mTASK's gaps lay 1.0 eV over the measured ones on average in our six tests, partly for want of spin–orbit coupling."], "values": {"band_gap_in_mTASK_in_eV": 2.83, "excess_of_the_least_direct_gap_over_the_band_gap_in_mTASK_in_eV": 1.02}, "structure": {"cell": {"a": 3.842, "c": 4.486}, "sites": [["Pb", "1a", 0, 0, 0], ["Ti", "1b", 0.5, 0.5, 0.4515], ["O", "1b", 0.5, 0.5, 0.8397], ["O", "2c", 0.5, 0, 0.3486]], "relaxed_in": "r²SCAN", "starting_structure": "a measured one from the Crystallography Open Database"}, "notes_on_the_results": {"notes": ["Band gap in mTASK, by VASP, on the structure that r²SCAN gave: 2.83 eV, indirect, from X to Z. The least direct gap is 3.85 eV, at a point near k = (0.05, 0.05, 0.5). Here k is in the reciprocal axes of the conventional cell.", "Band gap in r²SCAN itself, by our DFT code in the ground state: 2.15 eV, indirect, from X to Z."]}, "run_times": {"this_calculation": ["VASP, mTASK ground state and band-edge search (5 atoms, 150 k-points): 50 s on 16 vCPUs (Intel Xeon)."]}}